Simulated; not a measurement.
{"formula": "La4O4Se2S", "space_group": "Amm2", "property": "phonon spectrum", "method": {"name": "harmonic phonons by finite displacements in r²SCAN", "program": "The DFT code for the forces and phonopy 4.13 for the interpolation, with our own scripts for the force constants and sums", "known_error": "In our tests of r²SCAN on insulators without moments, the highest optical frequency at Γ, without any longitudinal shift, was typically 1.3% from the measured one (91 crystals) and the entropy at 298 K 1.2% (62), with nine in ten within about 6 and 4%, but one soft polar mode was 30% too low."}, "notes": ["The force constants are from frozen waves at 6 distinct wavevectors, on a superlattice that is at least 8 Å across.", "The LO–TO splitting is from Born charges and ε∞ found by perturbation theory with r²SCAN.", "The optical frequencies at Γ are without the shift of the longitudinal modes.", "On a superlattice under 10 Å across the displacements may be off by 5% or more, since it has few of the long waves on which they rest.", "The sums over the modes are given whether or not the crystal survives to each temperature, and leave out anharmonicity and thermal expansion.", "An instability between the calculated wavevectors could be missed, as could a weak one to a uniform strain.", "The Debye temperature is that of a Debye spectrum with the same mean frequency, and can lie far from the usual one, which rests on the sound waves.", "The dispersion's lines are in the reciprocal axes of the conventional cell, and run from Γ up to the wave that doubles the primitive cell. A point with * is interpolated, which is least sure for the lowest branches, and can make a real mode imaginary. At ζ = 0 the longitudinal modes have their shift for that direction. On a superlattice under 10 Å across, a low mode with * can be off by half or more, as one was in our test of HfVGe.", "Wavevectors q are in the reciprocal axes of the conventional cell.", "The remaining notes are on the crystal's structure and ground state.", "The gap in r²SCAN is typically 20 to 30% too narrow, by our tests."], "structure": {"cell": {"a": 8.497, "b": 4.082, "c": 13.141}, "sites": [["La", "2a", 0, 0, 0], ["La", "2b", 0.5, 0, 0.0249], ["La", "4c", 0.2326, 0, 0.6913], ["O", "2a", 0, 0, 0.5889], ["O", "2b", 0.5, 0, 0.6232], ["O", "4c", 0.2415, 0, 0.0948], ["Se", "4c", 0.3543, 0, 0.3633], ["S", "2a", 0, 0, 0.3149]], "relaxed_in": "r²SCAN", "starting_structure": "a calculated one, made by putting other elements into a structure from the Materials Project or the Crystallography Open Database and relaxing it with the learned potential PET-OMat"}, "values": {"has_imaginary_modes": false, "highest_frequency_cm-1": 529, "optical_frequencies_at_gamma_cm-1": [46, 85, 94, 96, 96, 115, 120, 123, 125, 127, 133, 142, 160, 170, 184, 187, 198, 212, 280, 290, 298, 313, 319, 344, 346, 405, 418, 422, 451, 477], "highest_longitudinal_frequency_at_gamma_cm-1": 516, "frequencies_at_zone_boundary_cm-1": {"q = (0, 0, 1)": [30, 48, 53, 77, 79, 82, 97, 97, 104, 118, 119, 122, 135, 136, 141, 166, 168, 184, 185, 212, 231, 283, 291, 297, 321, 325, 344, 346, 404, 418, 446, 469, 516], "q = (0, 1/2, 1/2)": [33, 84, 94, 99, 100, 110, 116, 123, 123, 124, 126, 141, 161, 165, 169, 176, 185, 196, 205, 208, 213, 260, 277, 277, 281, 326, 332, 340, 363, 439, 453, 498, 529], "q = (1/2, 0, 0)": [38, 48, 51, 55, 62, 84, 96, 112, 115, 116, 122, 126, 145, 147, 150, 163, 169, 178, 196, 197, 221, 295, 296, 300, 314, 346, 365, 367, 415, 437, 441, 459, 463], "q = (1/2, 1/2, 1/2)": [54, 82, 95, 102, 104, 110, 117, 121, 122, 126, 143, 147, 154, 169, 181, 185, 188, 196, 198, 204, 215, 281, 284, 292, 296, 303, 318, 324, 326, 471, 475, 485, 522], "q = (1/2, 0, 1)": [54, 65, 70, 72, 80, 82, 84, 85, 100, 117, 122, 135, 145, 149, 151, 165, 175, 180, 195, 197, 215, 294, 299, 302, 314, 367, 367, 373, 393, 413, 416, 473, 476]}, "dispersion_cm-1": {"(ζ, 0, 0)": {"ζ = 0": [0, 0, 0, 55, 85, 94, 96, 96, 115, 123, 124, 125, 127, 138, 142, 170, 183, 184, 187, 198, 212, 290, 298, 307, 313, 343, 346, 393, 412, 418, 422, 451, 477], "ζ = 1/4*": [19, 27, 45, 62, 72, 74, 105, 106, 115, 120, 120, 127, 138, 143, 144, 167, 178, 182, 191, 199, 215, 294, 297, 299, 326, 329, 360, 384, 416, 417, 439, 450, 475], "ζ = 1/2": [38, 48, 51, 55, 62, 84, 96, 112, 115, 116, 122, 126, 145, 147, 150, 163, 169, 178, 196, 197, 221, 295, 296, 300, 314, 346, 365, 367, 415, 437, 441, 459, 463]}, "(0, ζ, 0)": {"ζ = 0": [0, 0, 0, 46, 85, 94, 96, 96, 120, 123, 125, 127, 133, 142, 145, 160, 170, 184, 187, 198, 212, 280, 298, 313, 319, 343, 343, 405, 412, 422, 451, 461, 477], "ζ = 1/2*": [33, 87, 93, 94, 100, 112, 116, 122, 123, 124, 126, 143, 161, 166, 168, 177, 185, 196, 205, 207, 213, 260, 276, 277, 282, 326, 331, 340, 363, 439, 453, 498, 529], "ζ = 1": [30, 48, 53, 77, 79, 82, 97, 97, 104, 118, 119, 122, 135, 136, 141, 166, 168, 184, 185, 212, 231, 283, 291, 297, 321, 325, 344, 346, 404, 418, 446, 469, 516]}, "(0, 0, ζ)": {"ζ = 0": [0, 0, 0, 46, 85, 94, 96, 96, 115, 120, 123, 127, 133, 138, 142, 160, 184, 187, 197, 203, 217, 280, 290, 298, 319, 319, 343, 346, 405, 418, 451, 477, 516], "ζ = 1/2*": [20, 33, 48, 55, 85, 86, 90, 97, 108, 120, 120, 132, 135, 137, 142, 163, 176, 186, 186, 209, 225, 282, 290, 298, 320, 322, 344, 346, 404, 418, 449, 473, 516], "ζ = 1": [30, 48, 53, 77, 79, 82, 97, 97, 104, 118, 119, 122, 135, 136, 141, 166, 168, 184, 185, 212, 231, 283, 291, 297, 321, 325, 344, 346, 404, 418, 446, 469, 516]}}, "density_of_states": {"bin_width_cm-1": 40, "percent_of_modes": [1, 9, 14, 17, 17, 5, 3, 10, 7, 4, 3, 7, 3, 1]}, "mean_frequency_cm-1": 219, "mean_frequency_by_element_cm-1": {"La": 136, "O": 360, "Se": 131, "S": 166}, "debye_temperature_of_the_mean_frequency_K": 420, "widest_gap_cm-1": 29, "branch_groups": [{"branches": 21, "range_cm-1": [0, 231], "kinetic_energy_percent": {"La": 55, "Se": 28, "S": 14}}, {"branches": 12, "range_cm-1": [260, 529], "kinetic_energy_percent": {"O": 96}}], "zero_point_energy_meV_per_atom": 40.7, "vibrational_free_energy_meV_per_atom": {"50 K": 40, "100 K": 37, "200 K": 21, "298 K": -6, "600 K": -127, "1000 K": -346}, "vibrational_entropy_J_per_K_mol_atoms": {"50 K": 3.1, "100 K": 9.7, "200 K": 21.3, "298 K": 29.7, "600 K": 46.1, "1000 K": 58.6}, "isochoric_heat_capacity_J_per_K_mol_atoms": {"50 K": 6.1, "100 K": 13.2, "200 K": 19.8, "298 K": 22.3, "600 K": 24.2, "1000 K": 24.7}, "isochoric_specific_heat_at_298_K_J_per_g_K": 0.302, "mean_on_site_force_constant_N_per_m": {"La": 184, "O": 130, "Se": 94, "S": 56}, "rms_displacement_along_one_axis_at_298_K_Å": {"La": 0.078, "O": 0.088, "Se": 0.11, "S": 0.111}, "rms_displacement_along_one_axis_at_0_K_Å": {"La": 0.033, "O": 0.058, "Se": 0.046, "S": 0.059}, "rms_displacement_by_axis_at_298_K_Å": {"La": {"a": 0.08, "b": 0.071, "c": 0.081}, "O": {"a": 0.085, "b": 0.079, "c": 0.097}, "Se": {"a": 0.141, "b": 0.089, "c": 0.093}, "S": {"a": 0.121, "b": 0.11, "c": 0.101}}}, "ground_state": {"method": "r²SCAN", "program": "dft", "energy_above_hull_meV_per_atom": 2, "magnetic_order": "none"}, "notes_on_the_results": {"notes": ["The zone's boundary is listed only where a wave doubles the cell. The softest mode there has 66% of its kinetic energy on La and 22% on Se, and moves the atoms mostly along a. La moves furthest."]}, "run_times": {"this_property": ["r²SCAN single point, 25 runs (11 atoms, 128 k-points): 31 to 50 s each on 4 vCPUs (AMD EPYC), summing to 16 min.", "r²SCAN single point, 70 runs (22 atoms, 64 k-points): 19 to 35 s each on 16 vCPUs (AMD EPYC), summing to 29 min.", "r²SCAN DFPT permittivity and Born charges with their ground state (11 atoms, 80 k-points, further k-points of its own for the field's response): 85 s on 4 vCPUs (AMD EPYC 9R45).", "phonopy, phonon spectrum and thermal properties from given force constants (11 atoms): 3 s on 4 vCPUs (AMD EPYC).", "phonopy, phonon density of states from given force constants (11 atoms): 2 s on 4 vCPUs (AMD EPYC).", "phonopy, phonon dispersion from given force constants (11 atoms): 1 s on 4 vCPUs (AMD EPYC).", "Together these used 8.8 vCPU-hours."]}}